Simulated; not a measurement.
{"formula": "ZrP2S8", "space_group": "P-4n2", "property": "relaxed structure and formation energy", "method": {"name": "r²SCAN+rVV10", "program": "dft"}, "notes": ["A learned potential took the relaxation's first steps, and DFT finished it. No distortion of lower symmetry was looked for, except any that an order of spins or orbitals brings, so the crystal may be unstable against one.", "The hull is built from a list of measured and predicted phases of these elements, in the same method. Most of those were relaxed by a learned potential and then loosely by DFT, which in a few left the potential's cell as it was.", "In our tests the cohesive energies of 22 transition metals missed by 0.4 eV per atom on average, and a compound carries its elements' errors in proportion.", "A label such as S1 counts that element's sites, in the structure's order.", "Our list of phases has no other structure of this formula, so none was compared.", "The gap in r²SCAN+rVV10 is typically 20 to 30% too narrow, by our tests."], "values": {"formation_energy_eV_per_atom": -0.673, "energy_above_hull_meV_per_atom": 3, "cohesive_energy_eV_per_atom": 4.1, "band_gap_eV": 1.6, "gap_is_direct": true, "least_direct_gap_eV": 1.6, "density_g_per_cm3": 2.45, "volume_Å3_per_atom": 25.26, "magnetic_order": "none", "dimensions_of_bonding": 3, "is_polar": false, "nearest_neighbours_Å": {"P–S": 1.99, "S–S": 2.06, "Zr–S": 2.6}, "neighbours": {"Zr": "8 S (2 at 2.60, 2 at 2.65 and 4 at 2.68 Å)", "P": "4 S at 1.99 to 2.13 Å", "S1": "1 P at 1.99 Å and 1 Zr at 2.68 Å (P–S–Zr 85°)", "S2": "2 P at 2.11 and 2.13 Å (107° apart)", "S3": "1 S at 2.06 Å and 2 Zr at 2.60 and 2.65 Å", "S4": "1 P at 2.00 Å and 1 Zr at 2.68 Å (P–S–Zr 85°)"}, "shortest_distances_of_other_pairs_Å": {"Zr–Zr": 3.37}, "lowest_mixture_of_other_formulas": [{"formula": "ZrP2S7", "space_group": "Fddd", "share_of_atoms": 0.909, "formation_energy_eV_per_atom": -0.744, "structure_is_from": "the Materials Project"}, {"formula": "S", "share_of_atoms": 0.091}], "energy_above_that_mixture_meV_per_atom": 3}, "structure": {"cell": {"a": 12.437, "c": 7.184}, "sites": [["Zr", "4f", 0.0958, 0.4042, 0.25], ["P", "8i", 0.0743, 0.168, 0.0764], ["S", "8i", 0.0055, 0.7834, 0.3007], ["S", "8i", 0.0197, 0.8572, 0.8359], ["S", "8i", 0.0567, 0.5606, 0.4906], ["S", "8i", 0.1848, 0.2746, -0.0044]], "relaxed_in": "r²SCAN+rVV10", "before_relaxation": {"source": "a guess, made by putting other elements into another crystal's structure, and relaxing or resizing it with learned potentials", "space_group": "P-4n2", "cell": {"a": 12.413, "c": 7.718}, "sites": [["Zr", "4f", 0.0951, 0.4049, 0.25], ["P", "8i", 0.0752, 0.17, 0.0739], ["S", "8i", 0.004, 0.7858, 0.2864], ["S", "8i", 0.0201, 0.8533, 0.8513], ["S", "8i", 0.0568, 0.5604, 0.476], ["S", "8i", 0.184, 0.2797, 0.0029]]}}, "notes_on_the_results": {"notes": ["Its formula gives only the ratio of its atoms. Judged by their distances, some form P4S12 groups.", "Through its 8 S, Zr shares a face with 1 Zr, and edges with 2 P. Through its 4 S, P shares an edge with 1 Zr, and corners with 2 P (P–S–P 107°).", "The formation energy is relative to ω-Zr (lower in r²SCAN+rVV10 than its usual form), black P (measured enthalpies usually start from red P or else from white P, which lies higher) and orthorhombic S₈.", "The relaxed crystal is itself among the listed phases, one built by analogy with a form of NbP₂S₈.", "No moments survive from a start with parallel spins.", "The band gap is direct, at Γ."], "on_the_method": {"known_error": "On compounds with a large volume per atom in our tests, it missed measured formation enthalpies by 0.06 eV per atom and volumes by 1.7% on average. Its competing phases and elements may have used any of our builds. Put on one zero, their energies agreed within 0.13 meV per atom in nine of ten, but about one magnetic run in fifty ended in another state."}}, "run_times": {"relaxation_and_ground_state": ["The learned potential PET-MAD, first guess at the structure, which DFT may not use (44 atoms): 8 s on 4 vCPUs (AMD EPYC).", "r²SCAN+rVV10 single point, 2 runs (44 atoms): 19 s (8 k-points, spin-polarised) and 21 s (54 k-points) on 16 vCPUs (AMD EPYC).", "r²SCAN+rVV10 relaxation (44 atoms, 8 k-points, 7 steps): 23 s on 16 vCPUs (AMD EPYC).", "r²SCAN+rVV10 single point with band energies, 2 runs (44 atoms, 8 k-points): 10 s (bands at 3 k-points) and 35 s (bands at 30 k-points) on 16 vCPUs (AMD EPYC).", "Together these used 29 vCPU-minutes."]}}